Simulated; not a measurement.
{"formula": "Pa3Pd2Si4", "space_group": "C2/m", "property": "Bader charges", "method": {"name": "r²SCAN, with Bader's analysis of the density", "program": "our DFT code", "known_error": "In our tests on over 100 crystals, our DFT code's and VASP's mean charges of an element differed by 0.01 e in the median, and by about 0.3 e at most, in perchlorates, where our DFT code's match a calculation with all the electrons."}, "notes": ["Sites are numbered by element in the order of the structure's list, and are given only where an element's atoms differ by 0.05 e or more.", "A Bader charge is not an oxidation state: in a salt it's usually smaller, and in an alloy it also counts how the atoms share the space.", "Our own script averages the atoms' charges, and gives any maximum of the density on a bond between two like atoms of a non-metal or metalloid to those atoms.", "Electrons between the atoms, as in an electride, count as an atom's unless the density has a maximum there.", "The values leave out spin–orbit coupling.", "The remaining notes are on the crystal's structure and ground state.", "Few compounds of Pa have been made, so a missing competing phase is likelier than usual.", "DFT can miss strong correlation in the 5f bands of protactinium, so the real states at the Fermi level may be quite different."], "structure": {"cell": {"a": 10.563, "b": 4.138, "c": 8.118, "beta": 103.05}, "sites": [["Pa", "2a", 0, 0, 0], ["Pa", "4i", 0.3362, 0, 0.3238], ["Pd", "4i", 0.3823, 0, 0.7148], ["Si", "4i", 0.0601, 0, 0.396], ["Si", "4i", 0.278, 0, 0.9478]], "relaxed_in": "r²SCAN", "starting_structure": "a calculated one from the Alexandria database"}, "values": {"mean_charges_e": {"Pa": 1.66, "Pd": -1.29, "Si": -0.6}, "charges_of_unlike_sites_e": {"Si1": -0.5, "Si2": -0.71}, "mean_basin_volumes_Å3": {"Pa": 21.0, "Pd": 20.1, "Si": 17.4}}, "ground_state": {"method": "r²SCAN", "program": "our DFT code", "energy_above_hull_meV_per_atom": 0, "magnetic_order": "none"}, "run_times": {"this_property": ["Our DFT code, r²SCAN single point with Bader charges (9 atoms, 576 k-points): 27 s on 16 vCPUs (Intel Xeon)."]}}